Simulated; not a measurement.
{"formula": "Tl3V2Br9", "space_group": "P6_3/mmc", "property": "Bader charges", "method": {"name": "r²SCAN+U+rVV10 (U = 1 eV on V), with Bader's analysis of the density", "program": "our DFT code", "known_error": "In our tests on over 100 crystals, our DFT code's and VASP's mean charges of an element differed by 0.01 e in the median, and by about 0.3 e at most, in perchlorates, where our DFT code's match a calculation with all the electrons."}, "notes": ["A Bader charge is not an oxidation state: in a salt it's usually smaller, and in an alloy it also counts how the atoms share the space.", "Our own script averages the atoms' charges, and gives any maximum of the density on a bond between two like atoms of a non-metal or metalloid to those atoms.", "The values leave out spin–orbit coupling.", "The remaining notes are on the crystal's structure and ground state.", "In our tests on five chlorides and bromides, the gap in r²SCAN with a U was up to 1.5 eV too narrow.", "r²SCAN+U+rVV10 can choose the wrong magnetic order, or give one to a crystal that really has none."], "structure": {"cell": {"a": 7.245, "c": 18.184}, "sites": [["Tl", "2b", 0, 0, 0.25], ["Tl", "4f", "1/3", "2/3", 0.0613], ["V", "4f", "1/3", "2/3", 0.6582], ["Br", "6h", 0.505, 0.01, 0.25], ["Br", "12k", 0.1676, 0.3352, 0.5859]], "relaxed_in": "r²SCAN+U+rVV10 (U = 1 eV on V)", "starting_structure": "a guess, made by putting other elements into another crystal's structure, and relaxing or resizing it with learned potentials"}, "values": {"mean_charges_e": {"Tl": 0.75, "V": 1.61, "Br": -0.61}, "mean_basin_volumes_Å3": {"Tl": 32.0, "V": 10.1, "Br": 33.0}}, "ground_state": {"method": "r²SCAN+U+rVV10", "program": "our DFT code", "energy_above_hull_meV_per_atom": 0, "magnetic_order": "antiferromagnetic"}, "run_times": {"this_property": ["Our DFT code, r²SCAN+U+rVV10 single point with Bader charges (28 atoms, 50 k-points, spin-polarised): 83 s on 16 vCPUs (Intel Xeon)."]}}